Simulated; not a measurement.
{"formula": "Sr2CaAg3Sn4", "space_group": "P-4m2", "property": "Bader charges", "method": {"name": "r²SCAN, with Bader's analysis of the density", "program": "our DFT code", "known_error": "In our tests on over 100 crystals, our DFT code's and VASP's mean charges of an element differed by 0.01 e in the median, and by about 0.3 e at most, in perchlorates, where our DFT code's match a calculation with all the electrons."}, "notes": ["Sites are numbered by element in the order of the structure's list, and are given only where an element's atoms differ by 0.05 e or more.", "A Bader charge is not an oxidation state: in a salt it's usually smaller, and in an alloy it also counts how the atoms share the space.", "Our own script averages the atoms' charges, and gives any maximum of the density on a bond between two like atoms of a non-metal or metalloid to those atoms.", "Electrons between the atoms, as in an electride, count as an atom's unless the density has a maximum there.", "The values leave out spin–orbit coupling."], "values": {"mean_charges_e": {"Sr": 1.41, "Ca": 1.35, "Ag": -0.6, "Sn": -0.6}, "charges_of_unlike_sites_e": {"Sn1": -0.13, "Sn2": -0.13, "Sn3": -1.06}, "mean_basin_volumes_Å3": {"Sr": 21.3, "Ca": 14.8, "Ag": 27.0, "Sn": 33.8}}, "structure": {"cell": {"a": 4.573, "c": 13.084}, "sites": [["Sr", "2g", 0, 0.5, 0.2684], ["Ca", "1a", 0, 0, 0], ["Ag", "1b", 0.5, 0.5, 0], ["Ag", "2g", 0, 0.5, 0.635], ["Sn", "1c", 0.5, 0.5, 0.5], ["Sn", "1d", 0, 0, 0.5], ["Sn", "2g", 0, 0.5, 0.8438]], "relaxed_in": "r²SCAN", "starting_structure": "a calculated one from the Alexandria database"}, "ground_state": {"method": "r²SCAN", "program": "our DFT code", "energy_above_hull_meV_per_atom": 103, "magnetic_order": "none"}, "run_times": {"this_property": ["Our DFT code, r²SCAN single point with Bader charges (10 atoms, 324 k-points): 61 s on 4 vCPUs (Intel Xeon)."]}}